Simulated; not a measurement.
{"material": "amorphous Sr₀.₆Ta₀.₄O₁.₆ on monolayer MoS₂", "family": "amorphous insulators on monolayer channels", "design": {"channel": "MoS2", "host": "Sr", "guest": "Ta", "share": 0.4, "nitrogen": 0}, "what": "one periodic stack of amorphous Sr₀.₆Ta₀.₄O₁.₆ and monolayer MoS₂, with two interfaces", "formula": "Mo12Sr24Ta16H8O68S24", "method": "A stack is periodic, with one perfect trigonal prismatic sheet of 12 formula units between the two faces of a film of the insulator. The film was melted and quenched alone by the learned potential PET-MAD, with every mass set to 25 u, and four hydrogens on each face, which extra anions balance (two H₂O in an oxide). Restraints kept it within 21 Å, the anions apart, and each hydrogen on an anion near its face. That potential, with D3's dispersion, laid the sheet on the film and set the stack's height. Then r²SCAN+rVV10 relaxed its atoms for up to about eight steps at Γ, and r²SCAN at one other k-point lined up the sheet and the film's middle by the potentials at their atoms. The insulator's edges are medians over 6 cells of the glass alone, which PET-MAD quenched and r²SCAN relaxed. They are from PBE0 with 1/ε∞ of exact exchange, in one snapshot of PET-MAD's zero-point and 300 K vibrations. The sheet is cut from the 2H crystal, as r²SCAN+rVV10 relaxes that. Its edges are the free sheet's in HSE06, each moved as spin–orbit coupling moves r²SCAN's. The code is our DFT code, but for the crystal, the spin–orbit shifts and the glass's ε∞, which are VASP's.", "check_against_measurements": {"summary": "This method failed its check, against 20 barriers for holes by photoemission on MoS₂ and WS₂ of one or more layers. A change of insulator was 1.31 eV off (root mean square), where 0.5 was allowed and predicting no change gives 1.28. The values were 1.0 eV off, and the worst, one each of TiO₂ and ZnO, 2.5 eV. Three changes of channel on silica were 0.95 eV off, against 0.57. Six conduction edges by internal photoemission were from 0.4 eV too low to 1.4 eV too high. These figures are from before hydrogen was tethered to the anions in the melt. The channel's gap, which the barrier for electrons subtracts, is unchecked, as are the density, the permittivity and the bonds.", "properties": {}}, "caveats": ["The barriers rest on the dipoles of the film's faces, which the potential and the assumed amount of hydrogen set, and the standard errors leave that out. The potential feels no long-range field, and nothing keeps a film unpolarised. So a stack's barriers are for the film's middle, between faces whose own can differ by 2 eV. An insulator that is grown on a sheet may meet it quite differently, and its screening of the sheet's gap isn't included.", "A stack has a gap if r²SCAN gives it over 0.3 eV at its one k-point. The others are averaged in, and the mean is unsound if they are the majority.", "By our own rule, a cell is partly crystallised if its cations' strongest Bragg peak is over half a perfect crystal's. Glassy ones have 0.15 to 0.4 of it, and some lie between.", "The hybrid's gaps of these glasses can miss those of real films by about 2 eV either way. Silica's is 9.9 eV against a measured 8.9 (Afanas'ev and Stesmans, 2000).", "The quick quench leaves defects in some films, such as molecules of water, or silicon with under four anions."], "this_stack": {"electron_barrier_ev": 3.887, "hole_barrier_ev": 0.186, "r2scan_gap_at_one_k_point_ev": 0.935}, "mean_of_all_stacks": {"electron_barrier_ev": 3.399, "hole_barrier_ev": 0.674, "percent_with_a_gap": 100.0}, "partly_crystallised": false, "strongest_bragg_peak_of_the_cations": 0.345, "closest_pair_across_without_hydrogen": {"atoms": "S–O", "angstrom": 2.99}, "hydrogens_on_no_anion": 0, "oxygens_with_two_or_more_hydrogens": 1, "quench_ps": 14.1, "structure_from_learned_potential": {"lattice_angstrom": [[11.0, 0.0, 0.0], [-5.5, 9.526, 0.0], [0.0, 0.0, 26.797]], "sites_fractional": [["Mo", 0.1583, 0.665, 0.0595], ["S", 0.8259, 0.3329, 0.0022], ["S", 0.8261, 0.3341, 0.118], ["Mo", 0.324, 0.9987, 0.06], ["S", 0.9923, 0.6673, 0.0018], ["S", 0.9925, 0.6657, 0.1178], ["Mo", 0.1582, 0.1668, 0.0609], ["S", 0.826, 0.8333, 0.0026], ["S", 0.8252, 0.8334, 0.1187], ["Mo", 0.3258, 0.4994, 0.0601], ["S", 0.9927, 0.1665, 0.0024], ["S", 0.9918, 0.1671, 0.1185], ["Mo", 0.4925, 0.8323, 0.0597], ["S", 0.1591, 0.4988, 0.0019], ["S", 0.1593, 0.5001, 0.1178], ["Mo", 0.4923, 0.3334, 0.0607], ["S", 0.1556, 0.9999, 0.0034], ["S", 0.1587, 0.9996, 0.1185], ["Mo", 0.6596, 0.667, 0.0603], ["S", 0.3255, 0.3318, 0.0025], ["S", 0.3255, 0.334, 0.1185], ["Mo", 0.8263, 0.9998, 0.0603], ["S", 0.493, 0.6655, 0.002], ["S", 0.4925, 0.6664, 0.1181], ["Mo", 0.6598, 0.1661, 0.0602], ["S", 0.3251, 0.8322, 0.0017], ["S", 0.3239, 0.8315, 0.1172], ["Mo", 0.8261, 0.5001, 0.0598], ["S", 0.493, 0.1671, 0.0027], ["S", 0.4915, 0.1647, 0.1181], ["Mo", 0.9913, 0.8328, 0.0607], ["S", 0.6589, 0.4999, 0.0024], ["S", 0.6612, 0.5015, 0.118], ["Mo", 0.9928, 0.333, 0.0601], ["S", 0.66, 1.0, 0.0021], ["S", 0.6598, 0.9998, 0.1179], ["Sr", 0.9829, 0.9764, 0.5611], ["Sr", 0.0246, 0.3261, 0.5832], ["Ta", 0.6896, 0.1925, 0.3357], ["Sr", 0.1274, 0.8876, 0.4618], ["O", 0.4916, 0.0501, 0.3371], ["Sr", 0.7655, 0.4938, 0.2433], ["O", 0.6051, 0.1692, 0.6767], ["O", 0.5622, 0.2864, 0.8355], ["O", 0.0521, 0.8457, 0.3763], ["Ta", 0.6175, 0.3502, 0.6761], ["O", 0.9312, 0.179, 0.4854], ["O", 0.8922, 0.924, 0.6489], ["O", 0.9181, 0.5719, 0.8309], ["O", 0.9601, 0.0087, 0.7502], ["Ta", 0.1928, 0.5529, 0.4689], ["O", 0.8264, 0.5451, 0.4344], ["O", 0.6539, 0.1555, 0.5123], ["O", 0.7291, 0.51, 0.6392], ["Sr", 0.8356, 0.329, 0.4538], ["Ta", 0.4125, 0.5413, 0.3775], ["O", 0.0661, 0.6808, 0.7331], ["O", 0.7658, 0.0741, 0.3286], ["O", 0.3743, 0.6194, 0.4393], ["O", 0.6431, 0.6358, 0.2663], ["O", 0.3792, 0.0462, 0.4448], ["O", 0.136, 0.9466, 0.6895], ["O", 0.655, 0.93, 0.7398], ["O", 0.0195, 0.553, 0.619], ["O", 0.187, 0.6105, 0.8209], ["O", 0.0345, 0.7317, 0.2777], ["O", 0.535, 0.3441, 0.4966], ["O", 0.9513, 0.1949, 0.6693], ["Sr", 0.1481, 0.7732, 0.8765], ["O", 0.2858, 0.0147, 0.9023], ["O", 0.1597, 0.1205, 0.4953], ["O", 0.2612, 0.506, 0.338], ["Ta", 0.2127, 0.3846, 0.76], ["O", 0.2739, 0.3708, 0.8214], ["O", 0.8017, 0.8783, 0.4935], ["Ta", 0.9768, 0.5229, 0.7741], ["O", 0.1356, 0.8991, 0.809], ["O", 0.0323, 0.1094, 0.4002], ["Ta", 0.4878, 0.1578, 0.4991], ["Sr", 0.3, 0.1619, 0.8346], ["O", 0.0266, 0.5076, 0.5167], ["O", 0.4404, 0.9383, 0.8377], ["Ta", 0.7316, 0.0036, 0.5063], ["O", 0.5589, 0.868, 0.5374], ["O", 0.3497, 0.5542, 0.7326], ["O", 0.5253, 0.3403, 0.2214], ["Sr", 0.7886, 0.8943, 0.3935], ["Sr", 0.4293, 0.098, 0.248], ["O", 0.741, 0.7055, 0.721], ["O", 0.4995, 0.7713, 0.6373], ["Ta", 0.0396, 0.093, 0.6774], ["Sr", 0.702, 0.0139, 0.6475], ["Sr", 0.5804, 0.118, 0.7701], ["O", 0.6755, 0.0058, 0.4381], ["O", 0.8701, 0.3451, 0.3589], ["O", 0.2538, 0.803, 0.6071], ["O", 0.4626, 0.3026, 0.6359], ["O", 0.2876, 0.3427, 0.4136], ["Sr", 0.3552, 0.1802, 0.3714], ["O", 0.0129, 0.7642, 0.5465], ["Ta", 0.1085, 0.6691, 0.5658], ["O", 0.493, 0.9259, 0.2253], ["Sr", 0.0417, 0.2743, 0.3406], ["O", 0.5275, 0.5965, 0.5627], ["O", 0.6179, 0.2906, 0.3896], ["Sr", 0.6808, 0.5283, 0.8001], ["Ta", 0.7749, 0.8634, 0.7571], ["Sr", 0.5229, 0.5675, 0.6673], ["O", 0.7928, 0.568, 0.3316], ["Sr", 0.4458, 0.7558, 0.7961], ["Sr", 0.3461, 0.3269, 0.56], ["O", 0.041, 0.3872, 0.7634], ["O", 0.1464, 0.1562, 0.6173], ["O", 0.2041, 0.0522, 0.2953], ["O", 0.6882, 0.2592, 0.2734], ["O", 0.4969, 0.4404, 0.3448], ["O", 0.366, 0.0913, 0.5511], ["O", 0.2008, 0.2418, 0.7215], ["O", 0.2822, 0.6873, 0.5285], ["Sr", 0.3528, 0.0456, 0.6374], ["Sr", 0.628, 0.8653, 0.2776], ["O", 0.5293, 0.7335, 0.3545], ["Ta", 0.6814, 0.4901, 0.3863], ["O", 0.6947, 0.7712, 0.8162], ["O", 0.203, 0.3958, 0.5073], ["O", 0.3484, 0.857, 0.7326], ["Sr", 0.9266, 0.7161, 0.6654], ["Sr", 0.0252, 0.6003, 0.362], ["O", 0.2798, 0.5262, 0.6068], ["O", 0.0778, 0.4047, 0.4246], ["Sr", 0.7045, 0.612, 0.5037], ["O", 0.5492, 0.4064, 0.7289], ["Ta", 0.4313, 0.6923, 0.5745], ["O", 0.8049, 0.4243, 0.7423], ["O", 0.618, 0.6026, 0.4198], ["O", 0.8681, 0.8799, 0.3023], ["Sr", 0.2415, 0.6544, 0.6757], ["O", 0.179, 0.7009, 0.4354], ["Ta", 0.2199, 0.9186, 0.7475], ["Ta", 0.0389, 0.882, 0.3094], ["O", 0.3587, 0.1025, 0.7547], ["Sr", 0.4403, 0.8676, 0.4064], ["Ta", 0.1144, 0.2329, 0.456], ["O", 0.825, 0.0775, 0.5698], ["H", 0.7229, 0.6928, 0.2887], ["H", 0.4747, 0.3728, 0.2015], ["H", 0.5764, 0.5579, 0.2879], ["H", 0.4726, 0.8877, 0.1921], ["H", 0.4299, 0.9867, 0.8661], ["H", 0.5924, 0.2761, 0.8681], ["H", 0.32, 0.0466, 0.9353], ["H", 0.1747, 0.5296, 0.8392]]}, "structure_after_r2scan": {"lattice_angstrom": [[11.0, 0.0, 0.0], [-5.5, 9.526, 0.0], [0.0, 0.0, 26.797]], "sites_fractional": [["Mo", 0.133, 0.6727, 0.0638], ["S", 0.8001, 0.3399, 0.0058], ["S", 0.7998, 0.3402, 0.1226], ["Mo", 0.2994, 0.0065, 0.0636], ["S", 0.9666, 0.6737, 0.0055], ["S", 0.9665, 0.6731, 0.1223], ["Mo", 0.1337, 0.1736, 0.0644], ["S", 0.8006, 0.8403, 0.0055], ["S", 0.7999, 0.8404, 0.1223], ["Mo", 0.3005, 0.5069, 0.0641], ["S", 0.9679, 0.1742, 0.0057], ["S", 0.9664, 0.1733, 0.1224], ["Mo", 0.4674, 0.8406, 0.0636], ["S", 0.1337, 0.5062, 0.0056], ["S", 0.1337, 0.5069, 0.1223], ["Mo", 0.4672, 0.3403, 0.0645], ["S", 0.1323, 0.0072, 0.006], ["S", 0.1336, 0.0066, 0.1226], ["Mo", 0.6339, 0.6738, 0.0637], ["S", 0.3006, 0.3399, 0.006], ["S", 0.3008, 0.3406, 0.1227], ["Mo", 0.8005, 0.0071, 0.0636], ["S", 0.4669, 0.6733, 0.0055], ["S", 0.4675, 0.6743, 0.1222], ["Mo", 0.6336, 0.1728, 0.064], ["S", 0.2996, 0.8395, 0.0053], ["S", 0.2993, 0.8396, 0.1215], ["Mo", 0.7996, 0.5066, 0.0639], ["S", 0.4676, 0.1743, 0.0061], ["S", 0.4662, 0.172, 0.1223], ["Mo", 0.9667, 0.8404, 0.0642], ["S", 0.633, 0.5063, 0.0057], ["S", 0.6339, 0.5078, 0.1223], ["Mo", 0.967, 0.3402, 0.0641], ["S", 0.6339, 0.0071, 0.0052], ["S", 0.6345, 0.0068, 0.1218], ["Sr", 0.9878, 0.9684, 0.5618], ["Sr", 0.0295, 0.3215, 0.5791], ["Ta", 0.7029, 0.1897, 0.3333], ["Sr", 0.1283, 0.8854, 0.4588], ["O", 0.5069, 0.0396, 0.3345], ["Sr", 0.77, 0.492, 0.2463], ["O", 0.6107, 0.1699, 0.6773], ["O", 0.5676, 0.2778, 0.8347], ["O", 0.0544, 0.8412, 0.3728], ["Ta", 0.6273, 0.353, 0.6779], ["O", 0.9464, 0.182, 0.4873], ["O", 0.8973, 0.9232, 0.6506], ["O", 0.9267, 0.5664, 0.8298], ["O", 0.9653, 0.014, 0.7508], ["Ta", 0.1977, 0.5511, 0.4684], ["O", 0.8394, 0.5389, 0.4313], ["O", 0.6608, 0.1455, 0.51], ["O", 0.7401, 0.5107, 0.6405], ["Sr", 0.8424, 0.3194, 0.4512], ["Ta", 0.4236, 0.539, 0.3783], ["O", 0.0766, 0.676, 0.7322], ["O", 0.7838, 0.0758, 0.3244], ["O", 0.3819, 0.6166, 0.4395], ["O", 0.6592, 0.6496, 0.2615], ["O", 0.3847, 0.0425, 0.4445], ["O", 0.1385, 0.9444, 0.6925], ["O", 0.6577, 0.921, 0.7383], ["O", 0.0235, 0.5369, 0.6149], ["O", 0.1949, 0.6045, 0.8192], ["O", 0.0439, 0.7276, 0.2738], ["O", 0.5515, 0.343, 0.4935], ["O", 0.9672, 0.1994, 0.6659], ["Sr", 0.1617, 0.7728, 0.8726], ["O", 0.2802, 0.0143, 0.9036], ["O", 0.1701, 0.1195, 0.4965], ["O", 0.2758, 0.5022, 0.3369], ["Ta", 0.2198, 0.3857, 0.7595], ["O", 0.2881, 0.3792, 0.8206], ["O", 0.8204, 0.8793, 0.4887], ["Ta", 0.9825, 0.5162, 0.7725], ["O", 0.1408, 0.8972, 0.8084], ["O", 0.0456, 0.1086, 0.4009], ["Ta", 0.4984, 0.1557, 0.4981], ["Sr", 0.3039, 0.1617, 0.8309], ["O", 0.0287, 0.5009, 0.5128], ["O", 0.4349, 0.9225, 0.84], ["Ta", 0.7423, 0.9973, 0.5022], ["O", 0.5601, 0.8481, 0.5223], ["O", 0.3516, 0.5533, 0.7291], ["O", 0.5283, 0.337, 0.2188], ["Sr", 0.8031, 0.8891, 0.3907], ["Sr", 0.4381, 0.0947, 0.25], ["O", 0.7529, 0.7032, 0.7221], ["O", 0.507, 0.7824, 0.6282], ["Ta", 0.0488, 0.0919, 0.6781], ["Sr", 0.7132, 0.0197, 0.648], ["Sr", 0.5829, 0.1071, 0.7688], ["O", 0.7031, 0.0184, 0.4331], ["O", 0.8823, 0.3446, 0.3551], ["O", 0.2177, 0.8061, 0.6084], ["O", 0.4738, 0.311, 0.6371], ["O", 0.3004, 0.3419, 0.4144], ["Sr", 0.3641, 0.1783, 0.372], ["O", 0.9941, 0.7438, 0.54], ["Ta", 0.1015, 0.6625, 0.5633], ["O", 0.4891, 0.9175, 0.2206], ["Sr", 0.0549, 0.2728, 0.34], ["O", 0.5488, 0.5961, 0.5613], ["O", 0.6282, 0.2848, 0.3863], ["Sr", 0.6885, 0.526, 0.8002], ["Ta", 0.7832, 0.8617, 0.7569], ["Sr", 0.5331, 0.5696, 0.6656], ["O", 0.802, 0.5698, 0.3307], ["Sr", 0.4513, 0.7484, 0.7944], ["Sr", 0.3608, 0.3273, 0.5594], ["O", 0.0419, 0.3764, 0.7649], ["O", 0.1606, 0.1431, 0.6189], ["O", 0.2138, 0.0482, 0.2935], ["O", 0.6945, 0.2529, 0.2706], ["O", 0.5069, 0.4367, 0.3445], ["O", 0.3844, 0.0982, 0.5521], ["O", 0.208, 0.2389, 0.7234], ["O", 0.2804, 0.6843, 0.5315], ["Sr", 0.3512, 0.0545, 0.6382], ["Sr", 0.6227, 0.8664, 0.2797], ["O", 0.541, 0.7328, 0.3555], ["Ta", 0.6908, 0.486, 0.385], ["O", 0.7053, 0.7728, 0.8166], ["O", 0.2166, 0.3989, 0.5064], ["O", 0.3573, 0.8526, 0.7322], ["Sr", 0.9387, 0.7151, 0.6649], ["Sr", 0.0346, 0.5986, 0.362], ["O", 0.3006, 0.5235, 0.6043], ["O", 0.0878, 0.4045, 0.4232], ["Sr", 0.7266, 0.6096, 0.5026], ["O", 0.555, 0.4086, 0.7299], ["Ta", 0.4446, 0.6861, 0.5684], ["O", 0.8102, 0.4212, 0.7404], ["O", 0.6309, 0.6002, 0.4188], ["O", 0.8767, 0.8748, 0.2964], ["Sr", 0.2533, 0.6592, 0.6702], ["O", 0.1902, 0.703, 0.4349], ["Ta", 0.2258, 0.9111, 0.7474], ["Ta", 0.047, 0.8771, 0.3055], ["O", 0.3656, 0.0956, 0.7541], ["Sr", 0.4557, 0.867, 0.4106], ["Ta", 0.1267, 0.2322, 0.4568], ["O", 0.8227, 0.0603, 0.5677], ["H", 0.748, 0.7232, 0.2787], ["H", 0.4701, 0.3786, 0.2147], ["H", 0.6022, 0.5844, 0.2881], ["H", 0.4321, 0.8477, 0.1965], ["H", 0.4344, 0.9835, 0.8658], ["H", 0.6025, 0.2709, 0.8669], ["H", 0.3336, 0.0566, 0.9332], ["H", 0.1833, 0.5246, 0.8382]]}, "definitions": "The barrier for holes is the channel's valence edge less the insulator's, and that for electrons is the insulator's conduction edge less the channel's. By our own rule, the glass's valence edge passes over one filled level for every 20 anions, which in oxides usually puts it 0.2 to 0.7 eV under the highest, and with nitrogen can put it further. Its conduction edge passes over up to as many empty levels that are spread over fewer than ten atoms.", "run_times": ["r²SCAN and HSE06 on the channel in our DFT code, 2 runs (3 to 12 atoms): 8 to 30 s each on 16 vCPUs (AMD EPYC, Intel Xeon).", "melt, quench and vibrations of the glass with PET-MAD, 6 runs (104 atoms): 2,223 to 2,954 s each on 4 vCPUs (AMD EPYC).", "r²SCAN relaxation of the glass in our DFT code, 6 runs (104 atoms): 167 to 684 s each on 16 vCPUs (AMD EPYC).", "levels of the glass in our DFT code, once with HSE06 and twice with dielectric-dependent PBE0, 6 runs (104 atoms): 292 to 450 s each on 16 vCPUs (AMD EPYC).", "melt and quench of the film with PET-MAD, 16 runs (116 atoms): 788 to 2,060 s each on 4 vCPUs (AMD EPYC, Intel Xeon).", "relaxation of the sheet on the film with PET-MAD and D3, 16 runs (152 atoms): 304 to 1,054 s each on 4 vCPUs (AMD EPYC, Intel Xeon).", "r²SCAN+rVV10 relaxation of the stack in our DFT code, 16 runs (152 atoms): 74 to 151 s each on 16 vCPUs (AMD EPYC, Intel Xeon)."]}